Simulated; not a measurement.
{"formula": "K2Cu2UTe4", "space_group": "C2/m", "property": "altermagnetism and spin splitting", "method": {"name": "r²SCAN+rVV10", "program": "dft", "known_error": "Its classing of a given order agreed with a second analysis for all 137 antiferromagnets in our tests, so it is as sure as the calculated order and structure."}, "notes": ["The values leave out spin–orbit coupling.", "The remaining notes are on the crystal's structure and ground state.", "A partly filled 5f shell has several states in r²SCAN, and a calculation can end in one that is up to 0.1 eV per atom above the lowest, with another gap and another ranking of the magnetic orders. In our tests, r²SCAN's volumes for metals with moments on uranium ran from 4% too small to 7% too large.", "The moments on uranium are the spins alone, without the orbital moment, which opposes the spin and is usually as large or larger. The real moments on uranium, and their order, may be quite different, and in many such metals they vanish.", "DFT can miss strong correlation in the 5f bands of uranium, so the real states at the Fermi level may be quite different.", "The ground state's band edges weren't searched for again with spin–orbit coupling, so its gap with that may be too wide. The ground state's two gaps alone don't show whether spin–orbit coupling has inverted the bands.", "r²SCAN+rVV10 can give a metal moments that are too large, or that the real one lacks, and can choose the wrong order."], "structure": {"cell": {"a": 15.728, "b": 4.329, "c": 8.35, "beta": 109.8}, "sites": [["K", "4i", 0.1343, 0, 0.5596], ["Cu", "4i", 0.317, 0, 0.0073], ["U", "2a", 0, 0, 0], ["Te", "4i", 0.2037, 0, 0.1848], ["Te", "4i", 0.4774, 0, 0.2429]], "relaxed_in": "r²SCAN+rVV10", "starting_structure": "a calculated one from the Alexandria database"}, "values": {"is_altermagnet": false, "largest_spin_moment_within_a_sphere_μB": 2.27}, "ground_state": {"method": "r²SCAN+rVV10", "program": "dft", "energy_above_hull_meV_per_atom": 0, "magnetic_order": "antiferromagnetic"}, "notes_on_the_results": {"notes": ["In the calculated order, spins are parallel out to 4.33 Å, and opposed in all of the U–U pairs at 8.16 Å and in all at 8.35 Å. The real crystal's pattern can be another.", "It isn't an altermagnet, since a translation takes one spin's atoms to the other's, which makes the two spins' bands the same at every k-point. None of the orders that were searched is one."]}}